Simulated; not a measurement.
{"formula": "Cu2AlSe2S", "space_group": "Cc", "property": "orbital make-up of the electronic states", "method": {"name": "r²SCAN, with Löwdin's projections of the states", "program": "our DFT code", "known_error": "In our tests on 61 crystals, our DFT code and VASP agreed within 0.05 eV on a centre and 1 point on a share nine times in ten, but another choice of orbitals often changes a share by 10 to 60% of itself, and typically moves a centre by 0.1 eV, or by 0.3 for an early metal's d and 0.7 for a metal's p."}, "notes": ["Our DFT code projects the states on free atoms' orbitals, made orthogonal by Löwdin's method, and our own script averages over energy, so counts and shares are approximate.", "A shell's centre is the mean energy of the middle 80% of its filled states, over all its element's atoms, and its marks are the means around their 10% and 90% points. Its count includes its share of the bonds, so a formally empty shell has one too.", "Energies are from the Fermi level, and states are counted down to −12 eV, or −17 for Al 3p, Se 4p and S 3p. A shell may have gaps between its marks, so its centre is a mean and needn't be a level. Weight in a distant band can pull a mark far out, and the centre too.", "Densities of states are of both spins, and are converged to about 5%, except beside narrow peaks and in dips. Those at the Fermi level are averaged over about 0.1 eV, so beside a steep edge they take in its tail.", "The rest of the states lies in shells that aren't named, such as most elements' outer s, or in no orbital, as between the atoms. Most metals' empty p shells aren't projected on, so their neighbours' counts and shares take in part of that weight.", "These states are calculated without spin–orbit coupling, which would split Se 4p."], "values": {"filled_shells": {"Cu 3d": {"electrons_per_atom": 9.7, "centre_eV": -2.17, "lower_mark_eV": -3.8, "upper_mark_eV": -0.9}, "Al 3p": {"electrons_per_atom": 1.6, "centre_eV": null, "lower_mark_eV": null, "upper_mark_eV": -1.7}, "Se 4p": {"electrons_per_atom": 4.8, "centre_eV": -3.34, "lower_mark_eV": -5.4, "upper_mark_eV": -0.6}, "S 3p": {"electrons_per_atom": 4.8, "centre_eV": -4.25, "lower_mark_eV": -6.3, "upper_mark_eV": -1.3}}, "states_at_the_fermi_level_per_eV_per_atom": 0.55, "mean_states_per_eV_per_atom_in_ranges_from_the_fermi_level": {"−1.5 to 0 eV": 0.88, "−0.3 to 0 eV": 0.56, "0 to 0.3 eV": 0.48, "0 to 1.5 eV": 0.11}, "shares_at_the_fermi_level_percent": {"Se 4p": 49, "Cu 3d": 40, "S 3p": 6, "Al 3p": 2, "the rest": 4}, "states_at_the_fermi_level_per_eV_per_atom_of_its_element": {"Cu 3d": 0.65, "Al 3p": 0.05, "Se 4p": 0.8, "S 3p": 0.2}}, "structure": {"cell": {"a": 6.69, "b": 11.607, "c": 6.598, "beta": 109.79}, "sites": [["Cu", "4a", 0, 0.0831, 0], ["Cu", "4a", 0.0132, 0.2593, 0.5], ["Al", "4a", 0.0074, 0.4198, 0.0037], ["Se", "4a", 0.129, 0.0853, 0.381], ["Se", "4a", 0.1337, 0.2503, 0.8818], ["S", "4a", 0.1319, 0.4217, 0.3748]], "relaxed_in": "r²SCAN", "starting_structure": "a calculated one from the Open Quantum Materials Database"}, "ground_state": {"method": "r²SCAN", "program": "our DFT code", "energy_above_hull_meV_per_atom": 13, "magnetic_order": "none"}, "notes_on_the_results": {"notes": ["Part of Al 3p lies far down, among the s bands, which pull its lower mark down to −13.9 eV, and can pull its centre too, which comes out at −6.95 eV, so neither is given as a value.", "Within 1.5 eV of the Fermi level the density of states, per eV and atom and averaged over about 0.1 eV, is highest (1.26) at the lower end of that range. Within 1.5 eV of the Fermi level it is lowest (0.000) at +1.40 eV."]}, "run_times": {"this_property": ["Our DFT code, r²SCAN single point with density of states (12 atoms, 294 k-points, 1,584-point k-mesh for the density of states): 1.8 min on 16 vCPUs (AMD EPYC)."]}}